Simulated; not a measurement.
{"formula": "C35H24N2O14Rh2", "space_group": "P-1", "property": "Bader charges", "method": {"name": "r²SCAN+rVV10, with Bader's analysis of the density", "program": "our DFT code", "known_error": "In our tests on over 100 crystals, our DFT code's and VASP's mean charges of an element differed by 0.01 e in the median, and by about 0.3 e at most, in perchlorates, where our DFT code's match a calculation with all the electrons."}, "notes": ["Sites are numbered by element in the order of the structure's list, and are given only where an element's atoms differ by 0.05 e or more.", "A Bader charge is not an oxidation state: in a salt it's usually smaller, and in an alloy it also counts how the atoms share the space.", "Our own script averages the atoms' charges, and gives any maximum of the density on a bond between two like atoms of a non-metal or metalloid to those atoms.", "The remaining notes are on the crystal's structure and ground state.", "In our tests on compounds of Rh, Ir, Pd, Pt or Au with oxygen or a halogen, the gap in r²SCAN+rVV10 was typically 30 to 50% narrower than HSE06's, which may itself be too wide."], "structure": {"cell": {"a": 9.446, "b": 10.085, "c": 10.994, "alpha": 69.97, "beta": 66.11, "gamma": 62.95}, "sites": [["N", "2i", 0.1487, 0.4863, 0.5072], ["H", "2i", -0.0082, 0.3981, 0.3339], ["H", "2i", -0.0059, 0.9043, 0.6265], ["H", "2i", 0.0503, 0.7083, 0.2607], ["H", "2i", 0.1812, 0.8464, 0.2991], ["H", "2i", 0.2126, 0.0881, 0.1493], ["H", "2i", 0.2643, 0.3739, 0.3464], ["H", "2i", 0.2471, 0.2196, 0.9098], ["H", "2i", 0.2566, 0.1941, 0.6899], ["H", "2i", 0.3642, 0.6741, 0.0872], ["H", "2i", 0.3902, 0.0749, 0.272], ["H", "2i", 0.3988, 0.8045, 0.8463], ["H", "2i", 0.4298, 0.9481, 0.6122], ["Rh", "2i", 0.3769, 0.4897, 0.5041], ["C", "1a", 0, 0, 0], ["C", "2i", 0.0033, 0.5566, 0.5922], ["C", "2i", 0.0478, 0.8937, 0.316], ["C", "2i", 0.0264, 0.1856, 0.704], ["C", "2i", 0.0492, 0.9687, 0.6415], ["C", "2i", 0.1314, 0.5721, 0.9904], ["C", "2i", 0.1455, 0.4297, 0.415], ["C", "2i", 0.1985, 0.1299, 0.678], ["C", "2i", 0.2214, 0.9111, 0.6172], ["C", "2i", 0.3054, 0.1398, 0.0984], ["C", "2i", 0.2958, 0.9932, 0.6338], ["C", "2i", 0.3242, 0.2135, 0.964], ["C", "2i", 0.3242, 0.7621, 0.5751], ["C", "2i", 0.4053, 0.1329, 0.1667], ["C", "2i", 0.4439, 0.2802, 0.8967], ["C", "2i", 0.4556, 0.7273, 0.0346], ["C", "2i", 0.4632, 0.3601, 0.7531], ["C", "2i", 0.4757, 0.8002, 0.8998], ["O", "2i", 0.0311, 0.8863, 0.9728], ["O", "2i", 0.0951, 0.5999, 0.8929], ["O", "2i", 0.1675, 0.5452, 0.0878], ["O", "2i", 0.2483, 0.6939, 0.5619], ["O", "2i", 0.3565, 0.3791, 0.7004], ["O", "2i", 0.4143, 0.5962, 0.3064], ["O", "2i", 0.4802, 0.7135, 0.5557]], "relaxed_in": "r²SCAN+rVV10", "starting_structure": "a measured one from the Crystallography Open Database"}, "values": {"mean_charges_e": {"N": -1.27, "H": 0.08, "Rh": 1.11, "C": 0.43, "O": -1.18}, "charges_of_unlike_sites_e": {"H1": 0.12, "H2": 0.08, "H3": 0.07, "H4": 0.07, "H5": 0.06, "H6": 0.11, "H7": 0.07, "H8": 0.08, "H9": 0.09, "H10": 0.04, "H11": 0.06, "H12": 0.07, "C1": 2.37, "C2": 0.55, "C3": -0.03, "C4": -0.05, "C5": -0.03, "C6": 2.37, "C7": 0.55, "C8": -0.04, "C9": -0.03, "C10": -0.02, "C11": -0.04, "C12": -0.03, "C13": 1.65, "C14": -0.04, "C15": -0.04, "C16": -0.03, "C17": 1.65, "C18": -0.03}, "mean_basin_volumes_Å3": {"N": 12.0, "H": 6.8, "Rh": 12.9, "C": 10.1, "O": 17.0}}, "ground_state": {"method": "r²SCAN+rVV10", "program": "our DFT code", "energy_above_hull_meV_per_atom": 208, "magnetic_order": "none"}, "notes_on_the_results": {"notes": ["The basins leave out 4% of the cell, where the density is under 0.001 electrons per bohr³."]}, "run_times": {"this_property": ["Our DFT code, r²SCAN+rVV10 single point with Bader charges (77 atoms, 48 k-points): 50 s on 16 vCPUs (AMD EPYC)."]}}